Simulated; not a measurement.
{"step": "CH3CH2CH2CH* → CH3CH2CH2C* + H*", "face": "C49-TiSi₂(021)", "about": "Part of a network of reactions for the thermal atomic layer deposition of TiSi2 on itself. The slab was cut from the crystal at rev-vdW-DF2's lattice (a = 3.537, b = 13.585, c = 3.572 Å), and is 8.6 Å thick, with its lowest 56% of atoms held and Si outermost. In rev-vdW-DF2 it had the lowest surface energy, by only 0.1%, of 34 endings of 9 low-index faces that aren't polar, each in its smallest cell, at chemical potentials midway between those of the film's equilibria with its two neighbouring solids. In rev-vdW-DF2's tests of this slab with Cl, CO and an adatom, a finer k-mesh than the energies' moved an energy of adsorption by up to 0.010 eV (0.7%), a wider cell (where the site was the same) by 0.01 eV (0.8%), and more held layers by 0.04 eV (3.3%), where the percentages are of those energies' mean size. By rev-vdW-DF2's static energies this ending would take up more Si even at the film's Si-poor limit, so a lone fragment here binds to a face that would probably be partly covered. The solid TiSi2 of a cycle's reactions is the usual form, against which this one's static energy is -0.015 eV an atom in rev-vdW-DF2. The film is taken to be this form of the crystal, though it may grow in another, or be amorphous.", "method": "Plane-wave PAW DFT in our DFT code. rev-vdW-DF2 made the structures and vibrations, from starts that learned potentials proposed, and r²SCAN+rVV10, optB88-vdW and RPBE are single points on those structures. optB88-vdW is close kin to rev-vdW-DF2, so their agreement shows little, and RPBE has no dispersion, so it binds large fragments too weakly. A star marks what is adsorbed. Each fragment is alone in its cell on a clean face, where a film that grows is crowded and rough. Energies are electronic, with no zero-point energy unless they say so. The slab is Ti30Si60, with its lowest 50 atoms held, in a cell of 1.36 nm² by 27.5 Å, with a dipole correction. Its k-mesh is 2×2 shifted for structures and 3×3 for energies, which are extrapolated from a Gaussian smearing of 0.2 eV. Each energy had a search for lower electronic states. rev-vdW-DF2's also tested for a magnet, and the other methods have spin only where it found one. Wavenumbers are with the slab held still, so by the reduced mass the stretch of a bond to one of its atoms is too low, by up to about half where that atom is much the lighter. Reactants and products are each at their lowest found, and apart, from runs that aren't among those timed here. Atoms count as bonded within 1.22 times the sum of their covalent radii plus 0.1 Å, and hollows of different stacking aren't told apart.", "search": "The learned potential PET-MAD began 18 scans and 40 guesses with the bonds half made, and refined the lowest, which it also tried at 24 other places. Another learned potential climbed from 32 copies of the lowest tops. DFT tried 4 of the lowest paths, and a lower one may exist. Moves between sites and conformers are taken to be faster than the step. One calculator jumped between all these structures, which is the likely cause of any warning on its trajectory's energy.", "known_errors": ["Against 15 barriers of small molecules on Ru, Rh, Ir and NiAl, derived from measurements (three are those of functionals that match molecular beams, one of them RPBE), the mean absolute error was 0.41 eV (46% of the mean size) in rev-vdW-DF2, 0.50 (55%) in r²SCAN+rVV10, 0.35 (39%) in optB88-vdW and 0.16 (18%) in RPBE. On average rev-vdW-DF2 put the 7 from the gas 0.56 eV (77%) too low, the 5 splittings on the surface 0.29 eV (31%) too low and the 3 recombinations 0.28 eV (22%) too high. In rev-vdW-DF2, 29 differences between them of over 0.2 eV (0.87 on average) were 58% off, and 86% had the right sign. So rev-vdW-DF2 missed our pass mark (0.2 eV and 25%, with differences under 50% off and 85% right in sign). RPBE met it. Trends between faces are barely tested. No measured case had a halogen, a precursor or a large ligand, or was on Mo or a silicide.", "A random 162 steps were searched again on PET-MAD alone, about three times as hard and from another seed. In rev-vdW-DF2 its top was over 0.1 eV lower (about 14% of a typical barrier) in 24, and that much higher in 11. Only 10 of the lower ones were converged saddles that lead to the products, and those were at most 0.5 eV lower.", "As a test of the program alone, VASP made r²SCAN+rVV10 single points on the same structures for 1099 steps of smaller fragments without spin. Its barriers differed from our DFT code's by a mean 0.004 eV (0.6% of their mean size), and by at most 0.03."], "outcome": "The top is a saddle that was converged on DFT's forces, with a negative curvature along its mode. DFT relaxations from its two sides gave the structures before and after it. Those could stop at 0.05 eV/Å, so either may be a shelf and no true minimum.", "top_above_the_reactants_eV": {"rev-vdW-DF2": 0.65, "r²SCAN+rVV10": 0.73, "optB88-vdW": 0.73, "RPBE": 0.82, "range": "0.17 eV, 23% of their mean size (0.08 eV without RPBE)"}, "reaction_energy_eV": {"rev-vdW-DF2": -0.3, "r²SCAN+rVV10": -0.42, "optB88-vdW": -0.25, "RPBE": -0.23, "range": "0.19 eV, 63% of their mean size (0.17 eV without RPBE)", "signs": "agree"}, "rates": {"about": "By transition-state theory, at kT/h over the highest in free energy of the top and the two sides, with no tunnelling, diffusion or count of equivalent paths. Where two fragments meet, a constant is per site, and is to be multiplied by both coverages. The adsorbate's atoms vibrate harmonically on a rigid slab, with imaginary modes and those under 50 cm⁻¹ raised to that, which understates the entropy of what is loosely bound.", "°C": [200, 300, 400], "forward": {"rev-vdW-DF2_zero_point_change_to_the_top_eV": -0.15, "rev-vdW-DF2_prefactor_over_the_top_at_300_°C_per_s": "5.8e+12", "log10_rate_constant_per_s": {"rev-vdW-DF2": [7.4, 8.3, 9.1], "r²SCAN+rVV10": [6.5, 7.6, 8.4], "optB88-vdW": [6.6, 7.7, 8.5], "RPBE": [5.5, 6.8, 7.8], "range": [1.9, 1.5, 1.3], "range_without_RPBE": [0.9, 0.7, 0.7]}}, "backward": {"rev-vdW-DF2_zero_point_change_to_the_top_eV": -0.04, "rev-vdW-DF2_prefactor_over_the_top_at_300_°C_per_s": "3.6e+12", "log10_rate_constant_per_s": {"rev-vdW-DF2": [2.8, 4.5, 5.7], "r²SCAN+rVV10": [0.6, 2.7, 4.2], "optB88-vdW": [2.6, 4.3, 5.6], "RPBE": [1.7, 3.6, 5.0], "range": [2.2, 1.8, 1.5], "range_without_RPBE": [2.2, 1.8, 1.5]}}}, "in_rev-vdW-DF2": {"apart": {"CH3CH2CH2CH*": "C to 1 Si and 1 Ti", "CH3CH2CH2C*": "C to 2 Si and 2 Ti", "H*": "H to 1 Si"}, "along_the_path": {"before": {"eV_against_the_top_on_the_structures_mesh": -0.47, "parting_C1–H2_Å": 1.15, "bonded": "C to 1 Si and 2 Ti; H to 1 Ti"}, "top": {"eV_against_the_top_on_the_structures_mesh": 0.0, "parting_C1–H2_Å": 1.64, "bonded": "C to 1 Si and 2 Ti; H to 1 Si and 1 Ti"}, "after": {"eV_against_the_top_on_the_structures_mesh": -0.25, "parting_C1–H2_Å": 2.49, "bonded": "C to 1 Si and 2 Ti; H to 1 Si and 1 Ti"}}, "at_the_top": {"bonds_to_the_slab_Å": {"C1–Si(s)": [1.84], "C1–Ti(s)": [2.26, 2.27], "H2–Si(s)": [1.8], "H2–Ti(s)": [1.84]}, "own_bonds_Å": {"C1–C3": 1.52, "C3–C6": 1.54, "C6–C9": 1.53}, "bader_charge_e": -1.5, "bader_charges_e": {"C1": -1.3, "C3": 0.06, "C6": 0.05, "C9": 0.02}, "work_function_eV": {"clean": 4.95, "with_it": 4.66}, "d_band_centre_of_the_bonded_atoms_when_clean_eV": 1.01, "largest_move_of_a_slab_atom_Å": 0.21, "wavenumbers_cm-1": "885i 47 76 106 156 183 254 294 367 489 539 750 815 841 865 985 1041 1061 1072 1204 1236 1290 1320 1359 1407 1423 1439 1444 1485 2874 2906 2917 2921 2949 2977 3003", "structure_Å": "C1 0.00 0.00 0.56; H2 -1.62 -0.19 0.39; C3 -0.12 -0.49 2.00; H4 -0.74 -1.41 2.00; H5 0.87 -0.81 2.36; C6 -0.73 0.51 2.99; H7 -1.71 0.85 2.60; H8 -0.94 -0.03 3.93; C9 0.15 1.72 3.30; H10 1.15 1.40 3.65; H11 0.30 2.36 2.41; H12 -0.30 2.35 4.08; Ti(s) -1.31 0.99 -1.00; Ti(s) 1.20 -1.19 -0.96; Si(s) 1.13 1.37 0.06; Si(s) -3.06 -0.93 -0.39"}}, "run_times": ["a search for a fragment's poses with the learned potential PET-MAD (102 atoms): 799 s on 16 vCPUs (Intel Xeon).", "a search for a step's saddles with the learned potential PET-MAD (102 atoms): 1,297 s on 16 vCPUs (Intel Xeon).", "rev-vdW-DF2 search for a saddle and its ends in our DFT code, with the learned potential PET-MAD choosing the steps, 2 runs (102 atoms): 924 to 1,161 s each on 16 vCPUs (Intel Xeon).", "rev-vdW-DF2 relaxation of a slab in our DFT code (90 atoms): 52 s on 16 vCPUs (Intel Xeon).", "rev-vdW-DF2 single point on a slab in our DFT code, with a search for lower electronic states, 3 runs (90 to 102 atoms): 22 to 345 s each on 16 vCPUs (AMD EPYC).", "r²SCAN+rVV10 single point on a slab in our DFT code, with a search for lower electronic states, 2 runs (90 to 102 atoms): 124 to 150 s each on 16 vCPUs (AMD EPYC).", "optB88-vdW single point on a slab in our DFT code, with a search for lower electronic states, 2 runs (90 to 102 atoms): 68 to 185 s each on 16 vCPUs (Intel Xeon).", "RPBE single point on a slab in our DFT code, with a search for lower electronic states, 2 runs (90 to 102 atoms): 38 to 117 s each on 16 vCPUs (AMD EPYC, Intel Xeon).", "searches for saddles and their ends with a learned potential, and not DFT (102 atoms): 19 s on one shared H100.", "rev-vdW-DF2 force constants of an adsorbate by finite differences in our DFT code, 2 runs (102 atoms): 655 to 819 s each on 16 vCPUs (AMD EPYC, Intel Xeon)."]}